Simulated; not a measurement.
{"formula": "LiPa2O5", "space_group": "C2/c", "property": "orbital make-up of the electronic states", "method": {"name": "r²SCAN, with Löwdin's projections of the states", "program": "our DFT code", "known_error": "In our tests on 61 crystals, our DFT code and VASP agreed within 0.05 eV on a centre and 1 point on a share nine times in ten, but another choice of orbitals often changes a share by 10 to 60% of itself, and typically moves a centre by 0.1 eV, or by 0.3 for an early metal's d and 0.7 for a metal's p."}, "notes": ["Our DFT code projects the states on free atoms' orbitals, made orthogonal by Löwdin's method, and our own script averages over energy, so counts and shares are approximate.", "A shell's centre is the mean energy of the middle 80% of its filled states, over all its element's atoms, and its marks are the means around their 10% and 90% points. Its count includes its share of the bonds, so a formally empty shell has one too.", "What a shell has below the lowest energy that is counted, as in the 2s bands of N, O and F, is left out, so its count can be short.", "Energies are from the Fermi level, and states are counted down to −12 eV. A shell may have gaps between its marks, so its centre is a mean and needn't be a level. Weight in a distant band can pull a mark far out, and the centre too.", "In reality the 5f states of Pa are much changed by spin–orbit coupling and by correlation, which are left out, so their figures are only a rough guide.", "Densities of states are of both spins, and are converged to about 5%, except beside narrow peaks and in dips. Those at the Fermi level are averaged over about 0.1 eV, so beside a steep edge they take in its tail.", "The rest of the states lies in shells that aren't named, such as most elements' outer s, or in no orbital, as between the atoms. Most metals' empty p shells aren't projected on, so their neighbours' counts and shares take in part of that weight.", "The d shell of Pa is wide enough to take in part of the neighbours' states, so its weight in the filled states and at the Fermi level can be too high.", "The remaining notes are on the crystal's structure and ground state.", "Few compounds of Pa have been made, so a missing competing phase is likelier than usual.", "A partly filled 5f shell has several states in r²SCAN, and a calculation can end in one that is up to 0.1 eV per atom above the lowest, with another gap and another ranking of the magnetic orders.", "r²SCAN can give a metal moments that are too large, or that the real one lacks, and can choose the wrong order."], "caution": "The crystal's structure or ground state is in some doubt; see the notes after the results.", "values": {"filled_shells": {"Pa 6d": {"electrons_per_atom": 1.5, "centre_eV": -6.49, "lower_mark_eV": -7.5, "upper_mark_eV": -4.8}, "Pa 5f": {"electrons_per_atom": 1.5, "centre_eV": -3.77, "lower_mark_eV": -6.4, "upper_mark_eV": -0.1}, "O 2p": {"electrons_per_atom": 4.7, "centre_eV": -5.41, "lower_mark_eV": -7.1, "upper_mark_eV": -4.0}}, "states_at_the_fermi_level_per_eV_per_atom": 0.26, "mean_states_per_eV_per_atom_in_ranges_from_the_fermi_level": {"−1.5 to 0 eV": 0.083, "−0.3 to 0 eV": 0.3, "0 to 0.3 eV": 0.46, "0 to 1.5 eV": 1.79}, "shares_at_the_fermi_level_percent": {"Pa 5f": 95, "O 2p": 3, "Pa 6d": 2, "the rest": 1}, "states_at_the_fermi_level_per_eV_per_atom_of_its_element": {"Pa 6d": 0.02, "Pa 5f": 0.98, "O 2p": 0.012}}, "structure": {"cell": {"a": 12.393, "b": 5.297, "c": 5.842, "beta": 95.97}, "sites": [["Li", "4c", 0.25, 0.25, 0], ["Pa", "8f", 0.108, 0.235, 0.5635], ["O", "4e", 0, 0.062, 0.25], ["O", "8f", 0.0883, 0.385, 0.914], ["O", "8f", 0.2197, 0.0705, 0.3264]], "relaxed_in": "r²SCAN", "starting_structure": "a calculated one from the Alexandria database"}, "ground_state": {"method": "r²SCAN", "program": "our DFT code", "energy_above_hull_meV_per_atom": 55, "magnetic_order": "ferromagnetic", "kind_of_order_is_decided_in_this_method": false}, "notes_on_the_results": {"notes": ["Within 1.5 eV of the Fermi level the density of states, per eV and atom and averaged over about 0.1 eV, is highest (2.53) at +0.70 eV. Unaveraged, it is under 0.002, as in a gap or a very light band, from about −3.37 to −0.42 eV.", "The remaining notes are on the crystal's structure and ground state.", "The ground state's moments on protactinium are the spins alone, without the orbital moments that spin–orbit coupling brings. The real moments on protactinium, and their order, may be quite different, or they may vanish.", "The magnetic order is undecided, since the lowest states are too close to rank with confidence.", "r²SCAN puts the filled 5f levels of protactinium too high and the empty ones too low, which can close a gap, and then makes its magnetic order unreliable. Such salts are usually insulators, so the real crystal may well have a gap.", "Spin–orbit coupling takes the ground state's density of states at the Fermi level from 0.26 to 0.50 per eV per atom."]}, "run_times": {"this_property": ["Our DFT code, r²SCAN single point with density of states (16 atoms, 294 k-points, 2,352-point k-mesh for the density of states, spin-polarised): 3.4 min on 16 vCPUs (Intel Xeon)."]}}